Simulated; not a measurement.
{"formula": "WMoSe4", "space_group": "P-6m2", "property": "vacancy", "of": {"defect": "W vacancy", "charge": 0}, "method": {"name": "r²SCAN+rVV10 supercell, relaxed in a fixed cell", "program": "dft", "known_error": "In 25 pure metals the vacancy's energy was 0.3 eV from the measured one on average and up to 1.1 eV off, and five vacancies other than O's in compounds with a gap were 0.2 to 1.1 eV too low; no alloy or metallic compound was checked, and of magnetic compounds only two oxides, whose O vacancies were 0.3 and 0.9 eV too high."}, "notes": ["It is in a supercell of 72 atoms that repeats every 11.4 Å.", "In the compound the chemical potential of W is at most its element's, and wherever it is lower, the vacancy costs less by as much.", "Only the neutral defect was calculated, though in a crystal with a gap a charged one may cost less.", "The values leave out spin–orbit coupling."], "caution": "The crystal's structure or ground state is in some doubt; see the notes after the results.", "values": {"formation_energy_with_its_atom_put_in_its_element_eV": 5.36, "the_same_with_no_atom_moved_eV": 5.59, "element_as": "bcc W (space group Im-3m)", "change_of_net_moment_muB": 0.0}, "structure": {"cell": {"a": 3.305, "c": 13.125}, "sites": [["W", "1a", 0, 0, 0], ["Mo", "1d", "1/3", "2/3", 0.5], ["Se", "2h", "1/3", "2/3", 0.1267], ["Se", "2i", "2/3", "1/3", 0.3737]], "relaxed_in": "r²SCAN+rVV10", "starting_structure": "a calculated one from the Open Quantum Materials Database"}, "ground_state": {"method": "r²SCAN+rVV10", "program": "dft", "energy_above_hull_meV_per_atom": 3, "magnetic_order": "none"}, "notes_on_the_results": {"notes": ["Relaxing moves the nearest atoms: 6 Se by 0.01 Å outwards.", "The crystal's gap in r²SCAN+rVV10 is 1.03 eV, and the vacancy leaves 6.0 empty states in it, about 0.4 eV above the valence band.", "A learned potential (PET-OMat) gave DFT its first guess, and found no other low minimum by pushing the atoms around this vacancy. Five further starting structures for DFT had a new bond or two between the vacancy's anions. One of those gave the lowest form, though those anions moved apart again. Also relaxed: the same site from its first guess, 0.07 eV higher (its largest move is W's 0.08 Å).", "The remaining notes are on the crystal's structure and ground state.", "The crystal's relaxation began in space group Amm2 with 6 atoms in the primitive cell, and ended within 0.03 Å of the higher symmetry of space group P-6m2.", "At its size, the gap in r²SCAN+rVV10 is typically 20 to 40% too narrow, by our tests, and can be under half the real one."]}, "run_times": {"this_property": ["The learned potential PET-OMat, relaxations of a supercell with a vacancy (71 atoms, 1 defect position): 36 s on 16 vCPUs (AMD EPYC).", "r²SCAN+rVV10 relaxation in a fixed cell, 9 runs (6 k-points): from 58 s (72 atoms, 5 steps) to 7.9 min (71 atoms, spin-polarised, 17 steps) on 16 vCPUs (AMD EPYC), summing to 28 min.", "r²SCAN+rVV10 single point, 15 runs (71 atoms): from 50 s (6 k-points) to 2.1 min (16 k-points) on 16 vCPUs, summing to 23 min.", "r²SCAN+rVV10 single point, 2 runs (6 atoms): 13 s (72 k-points) and 19 s (192 k-points) on 4 vCPUs (AMD EPYC).", "Together these used 14 vCPU-hours.", "Its runs, timed or not, include those on the perfect crystal, but not any shared ones behind its element's energy."]}}